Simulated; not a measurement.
{"material": "Ni(001) on TaN-ended TaN(10−11) (tungsten carbide structure)", "family": "metal films on conducting carbides and nitrides", "design": {"metal": "Ni(001)", "substrate": "theta-TaN(10-11):TaN"}, "interface": "Ni(001) on TaN-ended TaN(10−11) (tungsten carbide structure)", "metal_structure": "fcc", "model": "A clean film on a clean face, at 0 K. It is strained to a common cell with at least six of its atoms to a layer, and never to a smaller one or a multiple of that, even where the two lattices match, so it usually meets the face at many different sites. The work of adhesion is the work to part them, or twice the metal's surface energy if that is less. The contact angle follows from it by the Young–Dupré equation.", "method": "r²SCAN+rVV10 with PAW at 450 eV, in the DFT code. The learned potential PET-MAD searched for the face's reconstruction and the film's placing, and DFT relaxed the lowest that it found, with the ceramic's lower half held and the film's outer layers rigid. There is no dipole correction. Each material's crystal and surface energy, and an insulator's band edges, were calculated once beforehand, and aren't among this design's timed runs.", "check_against_measurements": {"summary": "The work of adhesion was compared with published wetting, mostly read at second hand (Samsonov 1980, Xiao 1996, Nicholas 1998, Frage 2002, and others). Nearly all is of liquid drops, whose works were divided by 0.78, the median ratio of the liquids' measured tensions to the calculated surface energies. Only six pairs on these crystals were scored, too few for a verdict. Changes between Ag, Cu, Co and Ni on TiN were 0.89 J/m² off, against 1.68 for predicting none. The one change of substrate was 2.7 J/m² off, against a single doubtful angle for Co on ZrN, so the least change is supported only for a change of metal. On TiN and TiC, Ag, Cu, Co and Sn came out 0.5 to 1.2 J/m² too high. Pairs that reacted in the laboratory or were disputed were left out, though some are allowed here, such as Co on TiC. The angle was not scored, and the height is unchecked. Those six are all on the rock salt structure. Two that were found later, Cu on Mo₂C and Ag on Ti₂SnC, were missed by 0.1 and 0.2 J/m². The second was calculated to wet fully, so its value is just twice silver's surface energy. The other structures are unchecked, as are films of Sb, Bi and compounds.", "properties": {"work of adhesion": {"bar": "missed, with an error in a change of 1.30 J/m² where at most 0.45 was allowed, on 4 independent changes where 8 were needed", "least_change_taken_as_resolved": "1.5 J/m²"}}}, "warnings": ["This face's ending names its highest atoms, or an ionic crystal's highest cation, which needn't make up its whole outer plane.", "The pair was screened for reactions by a potential with no spin, which can miss this metal's."], "caution": "Some of these results are doubtful; see the notes after them.", "work_of_adhesion_J_per_m2": 4.04, "work_to_part_J_per_m2": 4.04, "work_to_part_before_sides_relax_J_per_m2": 4.48, "work_to_part_by_PET_MAD_J_per_m2": 3.65, "given_back_as_sides_relax_J_per_m2": {"film": 0.32, "ceramic": 0.12}, "contact_angle_degrees": 67, "metal_surface_energy_J_per_m2": 2.91, "ceramic_surface_energy_mean_of_both_faces_J_per_m2": 3.71, "first_layer_above_highest_ceramic_atom_angstrom": 1.86, "first_layer_to_nearest_ceramic_atom": {"Ni–N": {"least_angstrom": 1.91, "mean_angstrom": 2.34, "film_atoms": 15, "film_atoms_near_the_least": 9, "near_means_within_angstrom": 0.35}, "Ni–Ta": {"least_angstrom": 2.4, "mean_angstrom": 2.56, "film_atoms": 15, "film_atoms_near_the_least": 15, "near_means_within_angstrom": 0.35}}, "in_the_top_angstrom_of_a_cell_of_the_bare_face": "1 N and 1 Ta", "area_angstrom2": 90.0, "film_principal_strains": [0.044, -0.0438], "angle_as_laid_between_film_shortest_in_plane_bond_and_face_shortest_repeat_degrees": 0.0, "k_mesh": [3, 2, 1], "crystals": ["TaN is indexed in P-6m2, with a = 2.930 Å, c = 2.880 Å, as DFT relaxed it. It started from the Crystallography Open Database's entry 1538016, which PET-MAD relaxed first."], "structure_relaxed_by_PET_MAD": {"cell_angstrom": [[7.172, 2.737, 0.0], [-4.179, 10.949, 0.0], [0.0, 0.0, 25.932]], "elements": ["N", "N", "N", "N", "N", "N", "N", "N", "Ta", "Ta", "Ta", "Ta", "Ta", "Ta", "Ta", "Ta", "N", "N", "N", "N", "N", "N", "N", "N", "Ta", "Ta", "Ta", "Ta", "Ta", "Ta", "Ta", "Ta", "N", "N", "N", "N", "N", "N", "N", "N", "Ta", "Ta", "Ta", "Ta", "Ta", "Ta", "Ta", "Ta", "N", "N", "N", "N", "N", "N", "N", "N", "Ta", "Ta", "Ta", "Ta", "Ta", "Ta", "Ta", "Ta", "N", "N", "N", "N", "N", "N", "N", "N", "Ta", "Ta", "Ta", "Ta", "Ta", "Ta", "Ta", "Ta", "Ni", "Ni", "Ni", "Ni", "Ni", "Ni", "Ni", "Ni", "Ni", "Ni", "Ni", "Ni", "Ni", "Ni", "Ni", "Ni", "Ni", "Ni", "Ni", "Ni", "Ni", "Ni", "Ni", "Ni", "Ni", "Ni", "Ni", "Ni", "Ni", "Ni", "Ni", "Ni", "Ni", "Ni", "Ni", "Ni", "Ni", "Ni", "Ni", "Ni", "Ni", "Ni", "Ni", "Ni", "Ni", "Ni", "Ni", "Ni", "Ni", "Ni", "Ni", "Ni", "Ni", "Ni", "Ni", "Ni", "Ni", "Ni", "Ni", "Ni"], "positions_angstrom": [[-2.11, 8.595, 13.27], [1.905, 8.609, 13.312], [-1.076, 5.865, 13.253], [2.975, 5.806, 13.313], [-0.029, 3.14, 13.27], [4.057, 3.106, 13.259], [1.05, 0.404, 13.326], [0.912, 11.343, 13.259], [-0.036, 9.441, 13.103], [4.134, 9.414, 13.179], [1.049, 6.676, 13.17], [5.174, 6.689, 13.179], [2.082, 3.89, 13.103], [6.216, 3.953, 13.206], [3.127, 1.197, 13.105], [3.088, 12.147, 13.205], [-1.04, 10.589, 11.478], [3.083, 10.578, 11.528], [0.011, 7.852, 11.497], [4.112, 7.843, 11.532], [1.059, 5.104, 11.498], [5.167, 5.118, 11.528], [2.1, 2.362, 11.478], [6.231, 2.379, 11.533], [-2.03, 8.633, 11.176], [2.076, 8.639, 11.208], [-0.979, 5.9, 11.178], [3.123, 5.893, 11.208], [0.058, 3.161, 11.176], [4.183, 3.162, 11.189], [1.107, 0.424, 11.186], [1.046, 11.381, 11.189], [-3.041, 9.816, 9.589], [1.078, 9.82, 9.595], [-1.993, 7.078, 9.59], [2.12, 7.081, 9.598], [-0.95, 4.343, 9.59], [3.168, 4.345, 9.596], [0.093, 1.603, 9.589], [4.215, 1.609, 9.593], [-0.974, 10.604, 9.279], [3.134, 10.604, 9.279], [0.07, 7.867, 9.279], [4.179, 7.867, 9.279], [1.115, 5.13, 9.279], [5.224, 5.13, 9.279], [2.16, 2.392, 9.279], [6.268, 2.392, 9.279], [-0.923, 9.055, 7.664], [3.185, 9.055, 7.664], [0.121, 6.318, 7.664], [4.23, 6.318, 7.664], [1.166, 3.58, 7.664], [5.274, 3.58, 7.664], [-1.968, 11.792, 7.664], [2.14, 11.792, 7.664], [-2.988, 9.835, 7.373], [1.12, 9.835, 7.373], [-1.943, 7.097, 7.373], [2.165, 7.097, 7.373], [-0.899, 4.36, 7.373], [3.21, 4.36, 7.373], [0.146, 1.623, 7.373], [0.076, 12.572, 7.373], [-2.902, 8.299, 5.837], [1.206, 8.299, 5.837], [-1.858, 5.562, 5.837], [2.251, 5.562, 5.837], [-0.813, 2.825, 5.837], [3.295, 2.825, 5.837], [-3.947, 11.036, 5.837], [0.161, 11.036, 5.837], [-0.903, 9.062, 5.5], [3.205, 9.062, 5.5], [0.141, 6.325, 5.5], [4.25, 6.325, 5.5], [1.186, 3.588, 5.5], [5.294, 3.588, 5.5], [-1.948, 11.799, 5.5], [2.16, 11.799, 5.5], [1.364, 9.17, 15.15], [1.882, 6.998, 15.482], [2.932, 5.027, 15.154], [3.752, 2.769, 15.116], [0.457, 11.397, 15.117], [-1.293, 8.284, 15.022], [-0.602, 6.048, 15.098], [0.372, 3.919, 15.021], [1.254, 1.736, 14.943], [-2.104, 10.496, 14.94], [3.511, 10.178, 15.402], [4.239, 7.898, 15.331], [5.212, 5.713, 15.405], [6.045, 3.542, 15.534], [2.679, 12.352, 15.531], [1.84, 10.734, 17.024], [2.738, 8.587, 17.057], [3.576, 6.387, 17.057], [4.337, 4.186, 17.026], [5.138, 1.97, 17.02], [-0.472, 9.876, 16.825], [0.239, 7.664, 16.937], [1.099, 5.408, 16.936], [2.044, 3.284, 16.825], [2.884, 1.108, 16.824], [-2.759, 8.985, 16.971], [-2.03, 6.756, 16.977], [-1.198, 4.575, 16.977], [-0.254, 2.428, 16.973], [0.621, 0.246, 16.968], [1.124, 9.218, 18.699], [1.96, 7.028, 18.699], [2.795, 4.839, 18.699], [3.631, 2.649, 18.699], [0.288, 11.408, 18.699], [-1.267, 8.306, 18.699], [-0.431, 6.116, 18.699], [0.405, 3.926, 18.699], [1.24, 1.736, 18.699], [-2.103, 10.496, 18.699], [3.514, 10.131, 18.699], [4.35, 7.941, 18.699], [5.186, 5.751, 18.699], [6.022, 3.561, 18.699], [2.679, 12.32, 18.699], [1.901, 10.769, 20.432], [2.737, 8.58, 20.432], [3.573, 6.39, 20.432], [4.408, 4.2, 20.432], [5.244, 2.01, 20.432], [-0.489, 9.857, 20.432], [0.346, 7.667, 20.432], [1.182, 5.477, 20.432], [2.018, 3.288, 20.432], [2.854, 1.098, 20.432], [-2.88, 8.944, 20.432], [-2.044, 6.755, 20.432], [-1.208, 4.565, 20.432], [-0.373, 2.375, 20.432], [0.463, 0.185, 20.432]]}, "structure_relaxed_by_DFT": {"cell_angstrom": [[7.172, 2.737, 0.0], [-4.179, 10.949, 0.0], [0.0, 0.0, 25.932]], "elements": ["N", "N", "N", "N", "N", "N", "N", "N", "Ta", "Ta", "Ta", "Ta", "Ta", "Ta", "Ta", "Ta", "N", "N", "N", "N", "N", "N", "N", "N", "Ta", "Ta", "Ta", "Ta", "Ta", "Ta", "Ta", "Ta", "N", "N", "N", "N", "N", "N", "N", "N", "Ta", "Ta", "Ta", "Ta", "Ta", "Ta", "Ta", "Ta", "N", "N", "N", "N", "N", "N", "N", "N", "Ta", "Ta", "Ta", "Ta", "Ta", "Ta", "Ta", "Ta", "N", "N", "N", "N", "N", "N", "N", "N", "Ta", "Ta", "Ta", "Ta", "Ta", "Ta", "Ta", "Ta", "Ni", "Ni", "Ni", "Ni", "Ni", "Ni", "Ni", "Ni", "Ni", "Ni", "Ni", "Ni", "Ni", "Ni", "Ni", "Ni", "Ni", "Ni", "Ni", "Ni", "Ni", "Ni", "Ni", "Ni", "Ni", "Ni", "Ni", "Ni", "Ni", "Ni", "Ni", "Ni", "Ni", "Ni", "Ni", "Ni", "Ni", "Ni", "Ni", "Ni", "Ni", "Ni", "Ni", "Ni", "Ni", "Ni", "Ni", "Ni", "Ni", "Ni", "Ni", "Ni", "Ni", "Ni", "Ni", "Ni", "Ni", "Ni", "Ni", "Ni"], "positions_angstrom": [[-2.112, 8.582, 13.274], [1.873, 8.583, 13.315], [-1.076, 5.86, 13.244], [2.94, 5.794, 13.313], [-0.034, 3.138, 13.275], [4.034, 3.092, 13.259], [1.037, 0.395, 13.345], [0.89, 11.328, 13.26], [-0.018, 9.445, 13.07], [4.158, 9.406, 13.14], [1.046, 6.668, 13.12], [5.19, 6.702, 13.14], [2.102, 3.891, 13.07], [6.229, 3.964, 13.17], [3.154, 1.203, 13.07], [3.109, 12.14, 13.169], [-1.038, 10.587, 11.468], [3.089, 10.579, 11.529], [0.017, 7.85, 11.49], [4.119, 7.843, 11.52], [1.065, 5.104, 11.49], [5.174, 5.116, 11.53], [2.102, 2.361, 11.468], [6.238, 2.38, 11.543], [-2.033, 8.629, 11.174], [2.077, 8.637, 11.201], [-0.982, 5.896, 11.166], [3.125, 5.891, 11.201], [0.055, 3.159, 11.174], [4.184, 3.161, 11.179], [1.101, 0.42, 11.189], [1.048, 11.378, 11.18], [-3.037, 9.818, 9.587], [1.079, 9.818, 9.59], [-1.991, 7.08, 9.582], [2.123, 7.082, 9.594], [-0.946, 4.342, 9.582], [3.168, 4.346, 9.59], [0.098, 1.603, 9.587], [4.215, 1.608, 9.586], [-0.974, 10.604, 9.279], [3.134, 10.604, 9.279], [0.07, 7.867, 9.279], [4.179, 7.867, 9.279], [1.115, 5.13, 9.279], [5.224, 5.13, 9.279], [2.16, 2.392, 9.279], [6.268, 2.392, 9.279], [-0.923, 9.055, 7.664], [3.185, 9.055, 7.664], [0.121, 6.318, 7.664], [4.23, 6.318, 7.664], [1.166, 3.58, 7.664], [5.274, 3.58, 7.664], [-1.968, 11.792, 7.664], [2.14, 11.792, 7.664], [-2.988, 9.835, 7.373], [1.12, 9.835, 7.373], [-1.943, 7.097, 7.373], [2.165, 7.097, 7.373], [-0.899, 4.36, 7.373], [3.21, 4.36, 7.373], [0.146, 1.623, 7.373], [0.076, 12.572, 7.373], [-2.902, 8.299, 5.837], [1.206, 8.299, 5.837], [-1.858, 5.562, 5.837], [2.251, 5.562, 5.837], [-0.813, 2.825, 5.837], [3.295, 2.825, 5.837], [-3.947, 11.036, 5.837], [0.161, 11.036, 5.837], [-0.903, 9.062, 5.5], [3.205, 9.062, 5.5], [0.141, 6.325, 5.5], [4.25, 6.325, 5.5], [1.186, 3.588, 5.5], [5.294, 3.588, 5.5], [-1.948, 11.799, 5.5], [2.16, 11.799, 5.5], [1.345, 9.169, 15.153], [1.907, 7.008, 15.446], [2.927, 5.019, 15.151], [3.709, 2.744, 15.124], [0.412, 11.383, 15.125], [-1.288, 8.289, 15.022], [-0.601, 6.051, 15.086], [0.379, 3.923, 15.019], [1.256, 1.742, 14.927], [-2.087, 10.498, 14.93], [3.488, 10.18, 15.383], [4.263, 7.906, 15.332], [5.199, 5.694, 15.386], [6.01, 3.523, 15.523], [2.644, 12.341, 15.519], [1.825, 10.723, 17.023], [2.736, 8.581, 17.053], [3.572, 6.385, 17.053], [4.319, 4.181, 17.023], [5.119, 1.961, 17.025], [-0.494, 9.852, 16.843], [0.252, 7.648, 16.919], [1.099, 5.427, 16.918], [2.012, 3.286, 16.842], [2.851, 1.096, 16.83], [-2.79, 8.986, 16.964], [-2.031, 6.766, 16.975], [-1.191, 4.564, 16.975], [-0.276, 2.404, 16.963], [0.583, 0.23, 16.963], [1.114, 9.214, 18.706], [1.95, 7.024, 18.706], [2.785, 4.834, 18.706], [3.621, 2.644, 18.706], [0.278, 11.403, 18.706], [-1.277, 8.301, 18.706], [-0.441, 6.111, 18.706], [0.394, 3.922, 18.706], [1.23, 1.732, 18.706], [-2.113, 10.491, 18.706], [3.504, 10.126, 18.706], [4.34, 7.936, 18.706], [5.176, 5.746, 18.706], [6.012, 3.557, 18.706], [2.669, 12.316, 18.706], [1.891, 10.765, 20.439], [2.727, 8.575, 20.439], [3.563, 6.385, 20.439], [4.398, 4.195, 20.439], [5.234, 2.006, 20.439], [-0.5, 9.852, 20.439], [0.336, 7.663, 20.439], [1.172, 5.473, 20.439], [2.008, 3.283, 20.439], [2.844, 1.093, 20.439], [-2.89, 8.94, 20.439], [-2.054, 6.75, 20.439], [-1.219, 4.56, 20.439], [-0.383, 2.371, 20.439], [0.453, 0.181, 20.439]]}, "notes_on_the_results": {"warnings": ["Some of the ceramic's atoms have moments in the joined cell, so its bare slab was relaxed with spin too, from those moments. That lowered it by 0.21 J/m², with moments that ended at up to 0.21 μB. The work to part allows for this, though only roughly, since the two cells' moments needn't be arranged alike. The ceramic's surface energy doesn't."]}, "run_times": ["search of a film's placings with PET-MAD (140 atoms): 105 s on 16 vCPUs (Intel Xeon).", "r²SCAN+rVV10 relaxation of a slab (140 atoms): 300 s on 60 vCPUs (Intel Xeon).", "r²SCAN+rVV10 relaxation of a slab, 5 runs (60 to 80 atoms): 59 to 4,643 s each on 16 vCPUs (Intel Xeon)."]}